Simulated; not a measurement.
{"formula": "Cs3La2BiSe6", "space_group": "C2/m", "property": "orbital make-up of the electronic states", "method": {"name": "r²SCAN+rVV10, with Löwdin's projections of the states", "program": "our DFT code", "known_error": "In our tests on 61 crystals, our DFT code and VASP agreed within 0.05 eV on a centre and 1 point on a share nine times in ten, but another choice of orbitals often changes a share by 10 to 60% of itself, and typically moves a centre by 0.1 eV, or by 0.3 for an early metal's d and 0.7 for a metal's p."}, "notes": ["Our DFT code projects the states on free atoms' orbitals, made orthogonal by Löwdin's method, and our own script averages over energy, so counts and shares are approximate.", "A shell's centre is the mean energy of the middle 80% of its filled states, over all its element's atoms, and its marks are the means around their 10% and 90% points. Its count includes its share of the bonds, so a formally empty shell has one too.", "Energies are from the valence-band top, and states are counted down to −12 eV, or −17 for Cs 5p, La 5d, Bi 6s, Bi 6p and Se 4p. A shell may have gaps between its marks, so its centre is a mean and needn't be a level. Weight in a distant band can pull a mark far out, and the centre too.", "The shares of the highest filled and the lowest empty state are means over any states that are degenerate with them. Those within 0.3 eV can differ, since a flatter band nearby can outweigh that state.", "The rest of the states lies in shells that aren't named, such as most elements' outer s, or in no orbital, as between the atoms. Most metals' empty p shells aren't projected on, so their neighbours' counts and shares take in part of that weight.", "The empty d shell of Cs isn't projected on, so the other atoms' shares take in part of that weight.", "The d shell of La is wide enough to take in part of the neighbours' states, so its weight in the filled states can be too high.", "The f shell of La is empty in the free atom, so its count is mixed in from other states, and its weight in the filled states depends much on the projection.", "r²SCAN puts the empty f levels of La too low, so their share of the lowest empty states can be too high.", "These states are calculated without spin–orbit coupling, which would split Bi 6p, Cs 5p and Se 4p.", "The remaining notes are on the crystal's structure and ground state.", "Without spin–orbit coupling, the gap in r²SCAN+rVV10 of a compound of Pb, Bi or Po can be far wider than the real one, as it is in PbTe and Bi₂Te₃.", "With spin–orbit coupling a gap in r²SCAN+rVV10 is usually too narrow, so it needn't be nearer the real one than the gap without."], "values": {"filled_shells": {"Cs 5p": {"electrons_per_atom": 6.0, "centre_eV": -7.93, "lower_mark_eV": -8.3, "upper_mark_eV": -7.7}, "La 5d": {"electrons_per_atom": 1.7, "centre_eV": null, "lower_mark_eV": null, "upper_mark_eV": -0.6}, "La 4f": {"electrons_per_atom": 0.2, "centre_eV": -0.55, "lower_mark_eV": -3.2, "upper_mark_eV": -0.2}, "Bi 6s": {"electrons_per_atom": 2.0, "centre_eV": -9.61, "lower_mark_eV": -12.1, "upper_mark_eV": -3.4}, "Bi 6p": {"electrons_per_atom": 2.2, "centre_eV": null, "lower_mark_eV": null, "upper_mark_eV": -2.0}, "Se 4p": {"electrons_per_atom": 4.9, "centre_eV": -1.06, "lower_mark_eV": -2.6, "upper_mark_eV": -0.3}}, "shares_within_0.3_eV_of_the_valence_band_top_percent": {"Se 4p": 85, "Bi 6s": 4, "La 5d": 4, "La 4f": 3, "the rest": 3}, "shares_within_0.3_eV_of_the_conduction_band_bottom_percent": {"La 5d": 53, "Se 4p": 5, "La 4f": 4, "Bi 6p": 4, "the rest": 32}, "shares_of_the_highest_filled_state_percent": {"Se 4p": 82, "Bi 6s": 8, "La 5d": 4, "La 4f": 4, "the rest": 3}, "shares_of_the_lowest_empty_state_percent": {"La 5d": 55, "Se 4p": 5, "La 4f": 1, "the rest": 39}}, "structure": {"cell": {"a": 7.632, "b": 13.22, "c": 8.704, "beta": 107}, "sites": [["Cs", "2a", 0, 0, 0], ["Cs", "4g", 0, 0.3331, 0], ["La", "4h", 0, 0.1667, 0.5], ["Bi", "2d", 0, 0.5, 0.5], ["Se", "4i", 0.2357, 0, 0.6939], ["Se", "8j", 0.2291, 0.3355, 0.6936]], "relaxed_in": "r²SCAN+rVV10", "starting_structure": "a calculated one from the Alexandria database"}, "ground_state": {"method": "r²SCAN+rVV10", "program": "our DFT code", "energy_above_hull_meV_per_atom": 2, "magnetic_order": "none"}, "notes_on_the_results": {"notes": ["Part of La 5d lies far down, among the s bands, which pull its lower mark down to −10.8 eV, and can pull its centre too, which comes out at −2.26 eV, so neither is given as a value.", "Part of Bi 6p lies far down, among the s bands, which pull its lower mark down to −9.1 eV, and can pull its centre too, which comes out at −3.00 eV, so neither is given as a value.", "The highest energy at which Cs 5p holds most of the states is −7.68 eV, and the next band begins 4.80 eV above that."]}, "run_times": {"this_property": ["Our DFT code, r²SCAN+rVV10 single point with density of states (12 atoms, 48 k-points, 567-point k-mesh for the density of states): 86 s on 16 vCPUs (Intel Xeon)."]}}